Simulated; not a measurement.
{"material": "amorphous Ge₀.₇Zr₀.₃O₂ on GaN", "family": "amorphous insulators on GaN and silicon carbide", "design": {"channel": "GaN", "host": "Ge", "guest": "Zr", "share": 0.3, "nitrogen": 0}, "what": "one cell of amorphous Ge₀.₇Zr₀.₃O₂", "formula": "Zr11Ge26O74", "method": "Quenched from the melt with the learned potential PET-MAD, which also gave the vibrations, and relaxed with its cell in r²SCAN (our DFT code). The gap with vibrations is from one snapshot, so its difference from the gap at rest is noisy. A gap is at Γ. It passes over one filled level for every 20 anions, and up to as many empty ones that are spread over fewer than ten atoms. The optical permittivity is from r²SCAN in VASP.", "check_against_measurements": {"summary": "Barriers for holes were compared with 18 photoemission values from three groups, mostly of simple oxides on GaN. A change of insulator within one group's values was 0.63 eV off, against 1.03 eV for predicting no change, but among the metal oxides alone it was hardly better than predicting no change. Barriers for electrons failed the same check (1.6 eV off, no better than no change), and oxynitrides, the interface's own dipole and the other properties are unchecked.", "properties": {"barrier for holes": {"bar": "missed, with an error in a change of 0.63 eV, where 0.5 was allowed and predicting no change gives 1.03", "least_change_taken_as_resolved": "0.65 eV"}}, "failed": {"barrier for electrons": "an error in a change of 1.63 eV, against a bar of 0.50 and 1.60 for predicting no change"}}, "known_limit": "Against 12 measured cases on GaN and SiC, ten of this method's conduction edges were within about 0.8 eV, as often high as low. MgO's was about 3 eV too low, and that of an oxide of Al and Ti 1.5 eV too high. So a change in the barrier for electrons between insulators was no better than predicting none.", "caveats": ["By our own rule, a cell is partly crystallised if its cations' strongest Bragg peak is over half a perfect crystal's. Glassy ones have 0.15 to 0.4 of it, and some lie between.", "The hybrid's gaps of these glasses can miss those of real films by about 2 eV either way. Silica's is 9.9 eV against a measured 8.9 (Afanas'ev and Stesmans, 2000), and MgO's barriers on GaN are 2.3 eV for holes and 0.1 for electrons, against a measured 1.2 and 2.8 (Supardan and colleagues, 2019)."], "quench_ps": 14.4, "partly_crystallised": false, "density_g_cm3": 3.686, "optical_permittivity_zz": 2.757, "gap_ev": {"r2scan": 3.477, "hse06": 4.608, "dielectric_dependent_pbe0": 6.498, "dielectric_dependent_pbe0_with_vibrations": 6.54}, "cations": {"Ge": {"anions_around": 4.115, "median_bond_angstrom": 1.754}, "Zr": {"anions_around": 6.091, "median_bond_angstrom": 2.141}}, "largest_force_left_ev_angstrom": 0.036, "structure_from_learned_potential": {"lattice_angstrom": [[12.23, 0.0, 0.0], [0.0, 12.23, 0.0], [0.0, 0.0, 12.23]], "sites_fractional": [["O", 0.7565, 0.5336, 0.8976], ["Ge", 0.8085, 0.5236, 0.5583], ["O", 0.7862, 0.9614, 0.9894], ["O", 0.8651, 0.7312, 0.1347], ["Ge", 0.8567, 0.7523, 0.803], ["O", 0.0531, 0.2208, 0.6799], ["Ge", 0.7008, 0.2668, 0.8336], ["O", 0.0621, 0.8345, 0.1804], ["O", 0.8512, 0.6591, 0.5426], ["Ge", 0.1075, 0.1421, 0.5659], ["O", 0.0639, 0.159, 0.1602], ["O", 0.5575, 0.8533, 0.4088], ["O", 0.2441, 0.849, 0.4655], ["Zr", 0.7872, 0.1126, 0.2277], ["O", 0.2862, 0.2455, 0.0509], ["O", 0.5991, 0.7036, 0.0308], ["O", 0.7793, 0.762, 0.9243], ["Zr", 0.5746, 0.5935, 0.1918], ["Ge", 0.3373, 0.9664, 0.1334], ["O", 0.7868, 0.0861, 0.3878], ["O", 0.3486, 0.0388, 0.6719], ["Ge", 0.8731, 0.1135, 0.493], ["Ge", 0.0799, 0.6201, 0.8956], ["O", 0.879, 0.9857, 0.5619], ["Zr", 0.9076, 0.4676, 0.8323], ["O", 0.5841, 0.9172, 0.0307], ["O", 0.9022, 0.0808, 0.7751], ["O", 0.2076, 0.0113, 0.08], ["Ge", 0.9132, 0.2057, 0.7084], ["Ge", 0.7402, 0.4386, 0.0094], ["O", 0.7246, 0.9365, 0.7378], ["O", 0.7503, 0.6923, 0.7298], ["O", 0.4605, 0.4102, 0.6184], ["O", 0.4623, 0.6175, 0.5414], ["O", 0.0877, 0.4639, 0.4156], ["Zr", 0.0164, 0.6886, 0.1735], ["O", 0.6907, 0.9298, 0.2182], ["Zr", 0.7421, 0.8122, 0.0843], ["O", 0.8264, 0.2071, 0.5947], ["Ge", 0.4236, 0.5893, 0.4065], ["O", 0.3816, 0.7083, 0.3449], ["Ge", 0.1172, 0.9065, 0.4786], ["Ge", 0.8575, 0.9676, 0.7005], ["O", 0.8487, 0.2982, 0.8043], ["O", 0.8474, 0.1782, 0.0609], ["O", 0.3616, 0.8728, 0.0032], ["O", 0.4633, 0.902, 0.2112], ["Zr", 0.3817, 0.874, 0.3726], ["Ge", 0.496, 0.2834, 0.6704], ["O", 0.6326, 0.1227, 0.174], ["O", 0.2042, 0.3629, 0.2345], ["O", 0.8784, 0.4012, 0.0052], ["O", 0.0897, 0.317, 0.0236], ["Ge", 0.2825, 0.7513, 0.9587], ["O", 0.1829, 0.5883, 0.2436], ["O", 0.2481, 0.4895, 0.0414], ["O", 0.6331, 0.3023, 0.7143], ["O", 0.1112, 0.9999, 0.5908], ["O", 0.0047, 0.1672, 0.4669], ["O", 0.856, 0.4519, 0.442], ["O", 0.567, 0.8156, 0.8493], ["O", 0.6636, 0.7259, 0.2327], ["O", 0.3226, 0.4845, 0.4006], ["Ge", 0.3622, 0.108, 0.5475], ["O", 0.8049, 0.8245, 0.385], ["O", 0.2656, 0.9333, 0.2542], ["Ge", 0.4976, 0.8021, 0.9757], ["Ge", 0.9594, 0.4897, 0.3531], ["Ge", 0.8971, 0.0476, 0.0237], ["O", 0.8706, 0.4766, 0.6779], ["O", 0.3904, 0.0236, 0.4406], ["O", 0.2553, 0.1012, 0.8702], ["O", 0.9349, 0.8563, 0.7496], ["O", 0.4312, 0.0698, 0.1028], ["O", 0.0207, 0.0572, 0.9591], ["Ge", 0.6706, 0.8347, 0.3314], ["Zr", 0.0878, 0.9963, 0.2101], ["Ge", 0.9048, 0.7391, 0.4393], ["Zr", 0.6438, 0.661, 0.8467], ["O", 0.6687, 0.5053, 0.5557], ["O", 0.6779, 0.4886, 0.1236], ["O", 0.0738, 0.985, 0.3672], ["O", 0.9526, 0.6464, 0.8249], ["O", 0.6567, 0.3408, 0.9467], ["O", 0.0703, 0.4866, 0.8455], ["O", 0.9544, 0.6412, 0.3372], ["O", 0.4157, 0.2408, 0.7803], ["O", 0.2384, 0.187, 0.532], ["O", 0.0194, 0.8005, 0.4933], ["Ge", 0.2809, 0.5919, 0.1361], ["Ge", 0.5542, 0.006, 0.1539], ["Ge", 0.2014, 0.4697, 0.33], ["Zr", 0.641, 0.9833, 0.8695], ["O", 0.1798, 0.7203, 0.8635], ["O", 0.4069, 0.6916, 0.9268], ["O", 0.4897, 0.0325, 0.8489], ["O", 0.4772, 0.1946, 0.5605], ["O", 0.234, 0.7182, 0.0879], ["O", 0.9671, 0.452, 0.2177], ["Ge", 0.5414, 0.527, 0.6177], ["Ge", 0.2137, 0.358, 0.0889], ["O", 0.5405, 0.5402, 0.3378], ["O", 0.5547, 0.5725, 0.751], ["Ge", 0.3763, 0.1018, 0.7979], ["O", 0.0434, 0.6195, 0.0302], ["Zr", 0.1622, 0.1461, 0.9942], ["Zr", 0.9557, 0.2934, 0.1351], ["O", 0.9103, 0.0018, 0.1654], ["O", 0.8574, 0.2538, 0.2566], ["O", 0.6974, 0.1328, 0.8655], ["O", 0.4196, 0.5855, 0.1481]]}, "structure_after_r2scan": {"lattice_angstrom": [[11.891, 0.182, 0.009], [0.182, 12.345, -0.102], [0.009, -0.102, 12.514]], "sites_fractional": [["O", 0.7555, 0.5314, 0.8949], ["Ge", 0.8126, 0.5267, 0.5603], ["O", 0.7867, 0.965, 0.9851], ["O", 0.8712, 0.7335, 0.1309], ["Ge", 0.8618, 0.748, 0.8033], ["O", 0.045, 0.2199, 0.672], ["Ge", 0.6931, 0.266, 0.833], ["O", 0.0661, 0.8335, 0.1827], ["O", 0.8407, 0.6629, 0.5348], ["Ge", 0.099, 0.1394, 0.5607], ["O", 0.0605, 0.158, 0.1649], ["O", 0.5638, 0.8636, 0.4035], ["O", 0.2483, 0.8538, 0.4618], ["Zr", 0.7797, 0.116, 0.2307], ["O", 0.2926, 0.2395, 0.0562], ["O", 0.6073, 0.7096, 0.0325], ["O", 0.7829, 0.7651, 0.9217], ["Zr", 0.5864, 0.5992, 0.1931], ["Ge", 0.3307, 0.9621, 0.1327], ["O", 0.7766, 0.0795, 0.3856], ["O", 0.3412, 0.0492, 0.6686], ["Ge", 0.8601, 0.1019, 0.4935], ["Ge", 0.0825, 0.6065, 0.9061], ["O", 0.8691, 0.9742, 0.5578], ["Zr", 0.9096, 0.4608, 0.8276], ["O", 0.5833, 0.9221, 0.0292], ["O", 0.9067, 0.0715, 0.7651], ["O", 0.1968, 0.0028, 0.0777], ["Ge", 0.9044, 0.1972, 0.7041], ["Ge", 0.7395, 0.4378, 0.0026], ["O", 0.7211, 0.9344, 0.7381], ["O", 0.7535, 0.6864, 0.7328], ["O", 0.4522, 0.4191, 0.6236], ["O", 0.4703, 0.6239, 0.5406], ["O", 0.0982, 0.4669, 0.4144], ["Zr", 0.0238, 0.689, 0.1766], ["O", 0.6931, 0.9346, 0.2131], ["Zr", 0.7477, 0.8174, 0.0793], ["O", 0.8095, 0.1919, 0.5971], ["Ge", 0.4376, 0.5997, 0.4064], ["O", 0.3921, 0.716, 0.3444], ["Ge", 0.1133, 0.9041, 0.4762], ["Ge", 0.8563, 0.9595, 0.6952], ["O", 0.843, 0.2956, 0.7971], ["O", 0.8324, 0.182, 0.0696], ["O", 0.3576, 0.8663, 0.0069], ["O", 0.4629, 0.9014, 0.2076], ["Zr", 0.3853, 0.8815, 0.3699], ["Ge", 0.4851, 0.2905, 0.6701], ["O", 0.6206, 0.1255, 0.1788], ["O", 0.23, 0.3664, 0.2398], ["O", 0.8799, 0.3939, 0.0005], ["O", 0.0917, 0.3188, 0.0411], ["Ge", 0.2863, 0.7411, 0.9634], ["O", 0.1876, 0.5872, 0.2447], ["O", 0.2576, 0.4815, 0.0465], ["O", 0.6244, 0.3018, 0.7167], ["O", 0.1059, 0.9988, 0.5852], ["O", 0.9909, 0.16, 0.4659], ["O", 0.8635, 0.4548, 0.4458], ["O", 0.5651, 0.8194, 0.8524], ["O", 0.6704, 0.734, 0.2281], ["O", 0.3381, 0.4952, 0.4007], ["Ge", 0.3596, 0.1127, 0.5458], ["O", 0.8148, 0.828, 0.376], ["O", 0.2616, 0.9425, 0.2561], ["Ge", 0.501, 0.8046, 0.9788], ["Ge", 0.965, 0.4888, 0.3544], ["Ge", 0.89, 0.0565, 0.0241], ["O", 0.8815, 0.482, 0.6756], ["O", 0.3943, 0.0279, 0.4413], ["O", 0.248, 0.1077, 0.8709], ["O", 0.9369, 0.8473, 0.7423], ["O", 0.4212, 0.0655, 0.101], ["O", 0.0117, 0.0809, 0.9573], ["Ge", 0.6774, 0.8422, 0.324], ["Zr", 0.0819, 0.9952, 0.2143], ["Ge", 0.9067, 0.7368, 0.4375], ["Zr", 0.6423, 0.6631, 0.8457], ["O", 0.672, 0.496, 0.5653], ["O", 0.6856, 0.4903, 0.1194], ["O", 0.0599, 0.9758, 0.3668], ["O", 0.9568, 0.6397, 0.8321], ["O", 0.65, 0.3445, 0.9431], ["O", 0.0736, 0.475, 0.8533], ["O", 0.9569, 0.6383, 0.335], ["O", 0.4017, 0.2478, 0.7755], ["O", 0.2294, 0.1859, 0.5227], ["O", 0.0255, 0.7916, 0.4926], ["Ge", 0.2866, 0.5854, 0.1376], ["Ge", 0.55, 0.0073, 0.1522], ["Ge", 0.2154, 0.4734, 0.3321], ["Zr", 0.6386, 0.9854, 0.868], ["O", 0.1826, 0.7045, 0.8724], ["O", 0.4182, 0.6872, 0.9324], ["O", 0.4848, 0.04, 0.8437], ["O", 0.4706, 0.2032, 0.5605], ["O", 0.2382, 0.711, 0.0906], ["O", 0.969, 0.4423, 0.2244], ["Ge", 0.5401, 0.5295, 0.6208], ["Ge", 0.2219, 0.3546, 0.0983], ["O", 0.5601, 0.5526, 0.3386], ["O", 0.5502, 0.5798, 0.7501], ["Ge", 0.3677, 0.1101, 0.7937], ["O", 0.0474, 0.6098, 0.0383], ["Zr", 0.1629, 0.1464, 0.0026], ["Zr", 0.9488, 0.2926, 0.1389], ["O", 0.9071, 0.0034, 0.1595], ["O", 0.8524, 0.2524, 0.2615], ["O", 0.6982, 0.1333, 0.8643], ["O", 0.4284, 0.5835, 0.1531]]}, "run_times": ["r²SCAN and HSE06 on the channel's crystal in our DFT code (4 atoms): 11 s on 16 vCPUs (Intel Xeon).", "melt, quench and vibrations of the glass with PET-MAD, 6 runs (111 atoms): 2,036 to 2,471 s each on 4 vCPUs (AMD EPYC).", "r²SCAN relaxation of the glass in our DFT code, 6 runs (111 atoms): 193 to 718 s each on 16 vCPUs (AMD EPYC, Intel Xeon).", "levels of the glass in our DFT code, once with HSE06 and twice with dielectric-dependent PBE0, 6 runs (111 atoms): 294 to 1,999 s each on 16 vCPUs (AMD EPYC, Intel Xeon).", "melt and quench of the insulator on the channel with PET-MAD, 10 runs (297 atoms): 1,372 to 2,050 s each on 16 vCPUs (AMD EPYC).", "r²SCAN relaxation of the stack in our DFT code, 10 runs (387 atoms): 404 to 2,737 s each on 16 vCPUs (AMD EPYC, Intel Xeon)."]}